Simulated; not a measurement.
{"material": "amorphous SiO₂/largely crystalline HfO₂ with an oxide layer of Nb", "family": "dipole layers between amorphous silica and largely crystalline hafnia", "design": {"dopant": "Nb", "codopant": null, "share": 50}, "added_cations_1e14_per_cm2": {"Nb": 7.26}, "method": "Learned potentials made this structure. NEP89 quenched the two films, and PET-MAD relaxed them, and then, with every mass set to 25 u, melted the middle of the stack at 5000 K, held it at 3200 K for 4.5 ps, cooled it to 1400 K in 9 ps and then to 100 K, and relaxed it. r²SCAN at 500 eV (PAW, Γ point, dipole correction) then relaxed it for up to 12 steps, towards 0.12 eV/Å. Atoms tagged 0 stayed where the potentials put them, and those tagged 2 moved as one body. The undoped stacks' and crystalline oxides' values were calculated beforehand in the DFT code, with the same PAW files. A threshold shift is the vacuum step of a blank, which is the same stack with a layer of HfO₂, less this stack's.", "check_against_measurements": "This method missed its check: for six elements, differences between mean shifts were 0.32 V off, where 0.25 was allowed and predicting no change gives 0.44. That supports a large change's direction, and not its size. The other quantities are unchecked. No measured shift was compared for Nb.", "limits": "There is no silicon channel, gate metal or fixed charge, and the layer was put at the interface by hand. The potentials have no explicit long-range electrostatics. PET-MAD's energies favour large dipoles more than r²SCAN's do, so it probably exaggerates differences between layers. The slab's free faces can set its gap. The melt's height is fixed by an assumed volume for each oxide, which the added thickness mostly repeats.", "note": "This is one small glass. Its step scatters from glass to glass by 0.6 to 1.2 V, depending on the layer, so only the mean of many is a prediction. A state's shares are as the DFT code divides it among the atoms, and another division would give other shares.", "zero_of_the_shifts": "The blank only adds HfO₂ to HfO₂, which should shift nothing, yet its vacuum step lies 0.26 ± 0.05 V from that of the stack with no layer, for an unknown cause. So the zero of these shifts is unsure by about that much, and those from the blank were mostly more negative than the measured ones. This layer's mean shift is negative from the blank and positive from the stack with no layer, so the calculation doesn't show which way it moves a threshold.", "threshold_shift_of_all_cells_V": {"mean": -0.194, "standard_error": 0.054, "cells": 128, "mean_from_the_stack_with_no_layer": 0.071}, "r2SCAN": {"vacuum_step_hafnia_less_silica_eV": -1.475, "slab_gap_eV": 3.068, "highest_filled_state_shares": {"O": 0.94, "Si": 0.0, "Hf": 0.06, "Nb": 0.0}, "lowest_empty_state_shares": {"O": 0.32, "Si": 0.0, "Hf": 0.04, "Nb": 0.64}, "threshold_shift_V": 0.086, "largest_force_left_eV_per_angstrom": 0.105, "dopants": {"Nb": {"effective_coordination_number": 4.81, "oxygen_bond_angstrom": 1.934, "share_of_its_oxygens_on_Si": 0.09, "share_of_its_oxygens_on_Hf": 0.82}}, "Si_O_Si_bridges": 44, "oxygens_on_one_Si": 8, "O_O_bonds": 0}, "structure_from_the_learned_potentials": {"cell_angstrom": [10.5, 10.5, 30.0], "elements": "O O O Si O O Si Si O O O O O O Si O O Si Si O O O Si O O Si Si Si Si O O O Si Si O O O O O O O O O Si O Si O O O O O O Si Si Si O Si O Si O Si O O Si O Si Si O O O O O O O Hf O O O Hf O O O Hf O O O O Hf Hf Hf O Hf Hf Hf O Hf Hf O Hf O Hf Hf O O O Hf Hf O O O O O Hf O O O Hf O O O Hf Hf O Hf O Hf Hf O O O O O O O O O Hf O O O O O O O O Nb O Nb O O O O O Nb O O O O O O Nb O O O O O O Nb O Nb Nb Nb", "tags": "0010101110110011100001100000111101010111100011001100110001111111000011002121222112111212221121211121112122122111121222122221211111122211222212121111111111111111111111111111", "positions_angstrom": [[1.993, 1.491, 8.931], [4.124, 2.274, 7.534], [8.663, 8.929, 14.236], [9.264, 4.665, 6.01], [9.244, 8.639, 11.597], [5.684, 2.677, 5.503], [5.671, 10.388, 9.35], [3.671, 4.069, 11.216], [7.113, 0.711, 9.868], [8.797, 4.752, 7.564], [4.823, 6.369, 15.183], [0.655, 6.825, 12.144], [2.145, 7.383, 7.994], [10.11, 0.345, 8.686], [6.526, 5.2, 10.96], [3.491, 8.181, 16.479], [3.493, 3.645, 9.684], [0.971, 0.713, 7.924], [4.201, 2.12, 5.928], [4.209, 0.537, 5.566], [8.827, 8.846, 6.019], [4.036, 2.755, 12.057], [8.483, 0.939, 8.96], [0.707, 1.694, 6.641], [6.186, 9.282, 5.999], [2.077, 8.446, 6.762], [9.853, 7.606, 6.329], [4.667, 9.713, 6.387], [2.096, 10.401, 13.004], [0.968, 9.358, 12.567], [7.472, 4.342, 11.953], [6.863, 4.671, 9.44], [0.854, 7.152, 8.959], [8.833, 4.33, 12.828], [7.365, 2.613, 7.633], [4.96, 5.034, 11.287], [4.688, 10.034, 7.976], [5.426, 8.857, 14.848], [10.123, 4.506, 11.861], [2.762, 0.5, 11.682], [4.711, 0.937, 10.157], [10.065, 7.369, 7.956], [2.804, 2.816, 5.355], [7.881, 3.848, 8.551], [4.629, 7.71, 12.153], [8.503, 1.499, 14.04], [1.689, 9.894, 7.366], [1.978, 3.761, 7.632], [0.804, 5.739, 9.765], [6.845, 6.771, 11.035], [3.549, 8.567, 6.086], [7.71, 10.076, 8.023], [4.224, 1.19, 11.672], [0.863, 5.422, 11.374], [2.926, 2.761, 8.501], [8.186, 3.61, 5.337], [1.425, 3.113, 6.247], [5.702, 8.916, 10.019], [8.389, 9.412, 12.733], [8.701, 0.518, 12.749], [5.992, 8.118, 11.386], [9.051, 2.97, 13.662], [6.949, 1.587, 14.418], [0.316, 8.302, 11.579], [9.304, 6.249, 5.593], [7.235, 2.443, 6.011], [7.643, 9.903, 6.412], [7.726, 0.898, 5.721], [8.81, 2.595, 9.34], [2.309, 4.784, 11.739], [0.268, 4.088, 5.676], [0.856, 7.983, 5.778], [8.243, 4.83, 24.611], [9.26, 8.22, 21.0], [1.699, 3.078, 24.235], [5.269, 8.311, 18.528], [8.241, 1.331, 24.606], [0.228, 10.079, 22.849], [9.614, 8.328, 23.136], [1.724, 1.881, 20.539], [4.194, 1.106, 15.677], [0.226, 3.08, 22.848], [2.846, 9.735, 17.616], [7.008, 10.441, 19.945], [0.202, 6.463, 19.721], [2.95, 10.086, 22.652], [1.344, 8.334, 21.036], [1.7, 10.079, 24.237], [1.7, 6.577, 24.231], [6.95, 6.578, 24.239], [5.182, 5.816, 17.874], [3.435, 3.152, 20.465], [4.366, 8.33, 23.133], [1.713, 10.374, 20.935], [2.994, 8.33, 24.603], [5.106, 10.062, 20.009], [5.049, 6.63, 19.833], [4.829, 8.29, 21.033], [6.947, 3.078, 24.235], [7.284, 7.476, 16.323], [3.932, 7.812, 13.976], [6.534, 3.95, 18.228], [0.551, 1.329, 24.663], [5.36, 3.204, 16.7], [2.994, 4.828, 24.601], [9.614, 1.329, 23.136], [0.146, 3.201, 20.487], [5.803, 8.332, 24.663], [5.476, 3.077, 22.845], [6.774, 10.355, 16.249], [5.145, 0.581, 12.841], [0.026, 10.287, 19.84], [8.337, 9.276, 16.159], [2.952, 6.58, 22.647], [1.721, 4.523, 20.796], [5.478, 6.58, 22.849], [4.361, 1.328, 23.135], [0.553, 4.831, 24.661], [7.834, 2.514, 18.604], [8.202, 10.079, 22.652], [6.949, 10.079, 24.235], [9.612, 4.829, 23.136], [8.244, 8.329, 24.609], [0.883, 1.061, 15.66], [0.553, 8.326, 24.662], [8.58, 6.387, 20.444], [8.572, 0.829, 19.323], [1.267, 8.412, 18.105], [2.981, 9.776, 19.608], [9.46, 1.663, 20.956], [6.854, 5.548, 19.783], [8.2, 6.579, 22.653], [0.228, 6.578, 22.841], [5.802, 4.828, 24.66], [0.054, 3.392, 18.527], [9.441, 4.716, 21.061], [4.365, 4.828, 23.131], [5.8, 1.328, 24.662], [2.947, 3.074, 22.648], [2.993, 1.33, 24.611], [8.705, 7.419, 18.673], [8.198, 3.082, 22.651], [4.593, 0.444, 18.152], [5.48, 10.08, 22.843], [4.264, 1.235, 21.014], [1.186, 4.182, 17.243], [2.017, 7.136, 14.459], [5.34, 7.28, 16.692], [6.869, 9.064, 12.353], [2.19, 1.102, 17.31], [8.647, 5.532, 13.945], [1.817, 5.96, 17.016], [9.376, 0.918, 15.348], [10.192, 8.468, 19.21], [0.853, 8.346, 10.059], [3.048, 6.688, 19.481], [5.002, 2.877, 19.135], [1.421, 1.104, 13.838], [1.324, 9.59, 15.965], [7.493, 4.85, 16.685], [1.806, 6.504, 20.754], [9.934, 7.507, 16.068], [9.203, 9.886, 17.905], [1.426, 3.064, 15.839], [10.068, 4.889, 16.314], [2.78, 3.477, 18.318], [4.372, 4.896, 20.976], [5.526, 0.288, 14.716], [3.179, 9.651, 13.916], [8.659, 5.92, 15.791], [4.066, 2.167, 17.459], [1.347, 7.578, 16.083]]}, "structure_after_r2SCAN": {"cell_angstrom": [10.5, 10.5, 30.0], "elements": "O O O Si O O Si Si O O O O O O Si O O Si Si O O O Si O O Si Si Si Si O O O Si Si O O O O O O O O O Si O Si O O O O O O Si Si Si O Si O Si O Si O O Si O Si Si O O O O O O O Hf O O O Hf O O O Hf O O O O Hf Hf Hf O Hf Hf Hf O Hf Hf O Hf O Hf Hf O O O Hf Hf O O O O O Hf O O O Hf O O O Hf Hf O Hf O Hf Hf O O O O O O O O O Hf O O O O O O O O Nb O Nb O O O O O Nb O O O O O O Nb O O O O O O Nb O Nb Nb Nb", "tags": "0010101110110011100001100000111101010111100011001100110001111111000011002121222112111212221121211121112122122111121222122221211111122211222212121111111111111111111111111111", "positions_angstrom": [[1.993, 1.491, 8.931], [4.124, 2.274, 7.534], [8.637, 8.881, 14.309], [9.264, 4.665, 6.01], [9.224, 8.542, 11.665], [5.684, 2.677, 5.503], [5.645, 10.379, 9.379], [3.691, 4.044, 11.224], [7.096, 0.69, 9.871], [8.797, 4.752, 7.564], [4.807, 6.388, 15.311], [0.76, 6.858, 12.165], [2.145, 7.383, 7.994], [10.11, 0.345, 8.686], [6.562, 5.197, 10.992], [3.459, 8.188, 16.576], [3.502, 3.637, 9.689], [0.971, 0.713, 7.924], [4.201, 2.12, 5.928], [4.209, 0.537, 5.566], [8.827, 8.846, 6.019], [3.984, 2.726, 12.08], [8.475, 0.922, 8.964], [0.707, 1.694, 6.641], [6.186, 9.282, 5.999], [2.077, 8.446, 6.762], [9.853, 7.606, 6.329], [4.667, 9.713, 6.387], [2.064, 10.402, 13.038], [0.902, 9.412, 12.573], [7.54, 4.381, 11.989], [6.899, 4.683, 9.469], [0.854, 7.152, 8.959], [8.881, 4.326, 12.889], [7.365, 2.613, 7.633], [5.009, 4.963, 11.322], [4.688, 10.034, 7.976], [5.384, 8.891, 14.946], [10.185, 4.544, 11.951], [2.758, 0.459, 11.713], [4.7, 0.935, 10.192], [10.065, 7.369, 7.956], [2.804, 2.816, 5.355], [7.881, 3.848, 8.551], [4.628, 7.694, 12.265], [8.542, 1.463, 14.063], [1.689, 9.894, 7.366], [1.978, 3.761, 7.632], [0.8, 5.75, 9.789], [6.815, 6.779, 11.068], [3.549, 8.567, 6.086], [7.71, 10.076, 8.023], [4.209, 1.166, 11.709], [0.909, 5.447, 11.401], [2.926, 2.761, 8.501], [8.186, 3.61, 5.337], [1.425, 3.113, 6.247], [5.643, 8.921, 10.088], [8.389, 9.352, 12.794], [8.725, 0.452, 12.798], [5.962, 8.116, 11.447], [9.091, 2.926, 13.661], [6.986, 1.566, 14.447], [0.317, 8.305, 11.592], [9.304, 6.249, 5.593], [7.235, 2.443, 6.011], [7.643, 9.903, 6.412], [7.726, 0.898, 5.721], [8.795, 2.582, 9.344], [2.357, 4.806, 11.742], [0.268, 4.088, 5.676], [0.856, 7.983, 5.778], [8.175, 4.878, 24.755], [9.216, 8.268, 21.127], [1.631, 3.125, 24.379], [5.165, 8.362, 18.633], [8.173, 1.378, 24.751], [0.159, 10.126, 22.994], [9.546, 8.375, 23.28], [1.67, 1.919, 20.693], [4.228, 1.134, 15.774], [0.157, 3.127, 22.992], [2.843, 9.728, 17.75], [6.963, 10.472, 20.065], [0.148, 6.51, 19.854], [2.882, 10.133, 22.796], [1.291, 8.368, 21.183], [1.632, 10.126, 24.381], [1.632, 6.624, 24.375], [6.882, 6.625, 24.383], [5.145, 5.855, 18.012], [3.39, 3.178, 20.585], [4.298, 8.378, 23.277], [1.656, 10.408, 21.067], [2.926, 8.378, 24.747], [5.059, 10.106, 20.156], [4.985, 6.667, 19.96], [4.793, 8.324, 21.165], [6.878, 3.125, 24.38], [7.262, 7.513, 16.42], [3.908, 7.822, 14.078], [6.504, 3.984, 18.392], [0.483, 1.377, 24.807], [5.354, 3.239, 16.839], [2.926, 4.875, 24.745], [9.545, 1.376, 23.28], [0.085, 3.232, 20.642], [5.734, 8.38, 24.808], [5.408, 3.125, 22.989], [6.792, 10.37, 16.308], [5.112, 0.573, 12.905], [-0.018, 10.322, 19.959], [8.35, 9.293, 16.235], [2.884, 6.627, 22.791], [1.65, 4.564, 20.941], [5.41, 6.628, 22.993], [4.293, 1.375, 23.28], [0.485, 4.879, 24.805], [7.809, 2.554, 18.744], [8.133, 10.126, 22.796], [6.881, 10.126, 24.379], [9.544, 4.876, 23.28], [8.176, 8.376, 24.753], [0.907, 1.055, 15.719], [0.485, 8.373, 24.806], [8.531, 6.434, 20.584], [8.534, 0.853, 19.455], [1.23, 8.45, 18.23], [2.936, 9.826, 19.747], [9.398, 1.69, 21.098], [6.798, 5.587, 19.931], [8.132, 6.626, 22.797], [0.16, 6.625, 22.986], [5.733, 4.876, 24.804], [0.021, 3.39, 18.68], [9.394, 4.765, 21.204], [4.297, 4.876, 23.275], [5.732, 1.375, 24.806], [2.879, 3.122, 22.792], [2.924, 1.378, 24.755], [8.64, 7.456, 18.812], [8.13, 3.13, 22.795], [4.576, 0.486, 18.29], [5.412, 10.127, 22.987], [4.219, 1.277, 21.153], [1.141, 4.174, 17.382], [1.997, 7.117, 14.593], [5.326, 7.298, 16.809], [6.857, 9.053, 12.411], [2.206, 1.081, 17.377], [8.679, 5.475, 14.06], [1.763, 5.951, 17.154], [9.399, 0.885, 15.387], [10.14, 8.502, 19.324], [0.824, 8.352, 10.06], [2.984, 6.732, 19.61], [4.974, 2.92, 19.275], [1.436, 1.119, 13.897], [1.286, 9.585, 16.056], [7.436, 4.917, 16.832], [1.757, 6.534, 20.898], [9.911, 7.489, 16.213], [9.146, 9.909, 18.027], [1.405, 3.07, 15.971], [10.008, 4.881, 16.487], [2.74, 3.458, 18.449], [4.294, 4.948, 21.11], [5.541, 0.311, 14.783], [3.106, 9.624, 13.971], [8.632, 5.914, 15.9], [4.061, 2.181, 17.567], [1.329, 7.577, 16.207]]}, "run_times": ["melt and quench of 2 cells with the learned potential PET-MAD, 64 runs (172 atoms): 2,460 to 5,323 s each on 4 vCPUs (AMD EPYC, Intel Xeon).", "r²SCAN relaxation, 128 runs (172 atoms): 103 to 619 s each on 16 vCPUs (AMD EPYC, Intel Xeon).", "HSE06 single point, 4 runs (172 atoms): 422 to 573 s each on 16 vCPUs (AMD EPYC)."]}